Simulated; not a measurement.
{"formula": "KAgSO4", "space_group": "P31c", "property": "electric field gradients and quadrupole couplings", "method": {"name": "r²SCAN", "program": "dft", "known_error": "In our tests on 74 crystals, 83 quadrupole couplings of various elements lay typically 10% from the measured ones, and within 25% four times in five, though small ones can be far off."}, "notes": ["The gradients are for atoms at rest. Vzz is the tensor's principal value of largest size. A coupling is the size of eQVzz/h, for the isotope's tabulated quadrupole moment Q (Stone, IAEA, INDC(NDS)-0833, 2021). A site's number counts its element's sites in the structure's order.", "The remaining notes are on the crystal's structure and ground state.", "r²SCAN puts Cu's and Ag's filled d levels too high, so such a compound's gap is typically 0.8 to 1.5 eV too narrow, and can close."], "values": {"sites": {"K": {"Vzz_1e21_V_per_m2": -1.96, "asymmetry": 0.0, "Vzz_axis": "along c", "isotope": "39K", "quadrupole_coupling_size_MHz": 2.85, "highest_NQR_line_MHz": 1.43}, "Ag": {"Vzz_1e21_V_per_m2": 9.39, "asymmetry": 0.0}, "S": {"Vzz_1e21_V_per_m2": -0.53, "asymmetry": 0.0, "isotope": "33S", "quadrupole_coupling_size_MHz": 0.891, "highest_NQR_line_MHz": 0.445}, "O1": {"Vzz_1e21_V_per_m2": 13.9, "asymmetry": 0.0, "isotope": "17O", "quadrupole_coupling_size_MHz": 8.58, "highest_NQR_line_MHz": 2.57}, "O2": {"Vzz_1e21_V_per_m2": 13.3, "asymmetry": 0.29, "isotope": "17O", "quadrupole_coupling_size_MHz": 8.21, "highest_NQR_line_MHz": 2.42}}}, "structure": {"cell": {"a": 5.429, "c": 8.871}, "sites": [["K", "2a", 0, 0, 0], ["Ag", "2b", "1/3", "2/3", 0.2355], ["S", "2b", "1/3", "2/3", 0.7977], ["O", "2b", "1/3", "2/3", 0.9639], ["O", "6c", 0.115, 0.3812, 0.7414]], "relaxed_in": "r²SCAN", "starting_structure": "a calculated one, made by putting other elements into a structure from the Materials Project or the Crystallography Open Database and relaxing it with the learned potential PET-OMat"}, "ground_state": {"method": "r²SCAN", "program": "dft", "energy_above_hull_meV_per_atom": 29, "magnetic_order": "none"}, "run_times": {"this_property": ["r²SCAN single point with electric field gradients (14 atoms, 245 k-points): 30 s on 4 vCPUs (Intel Xeon)."]}}